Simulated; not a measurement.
{"formula": "ZnInGaO4", "space_group": "R3m", "property": "a dopant's or impurity's charge states, levels and formation energy", "of": {"defect": "Hf on Zn's site"}, "series": ["Guests on Zn's site in ZnInGaO4 (R3m)", "Hf on Zn's site in different crystals"], "results": {"r²SCAN": {"method": {"name": "r²SCAN supercell at one k-point, searched from several starting structures in PBEsol, corrected for its size, and set against HSE06's band edges, with the energies of the states that are stable or nearly so from a larger supercell of 175 atoms", "program": "VASP 6.6.1 for the supercells and the alignment of the band edges, and our DFT code for the host's permittivities, gap in HSE06 and competing phases, with our own scripts for the search, the relaxations and the size correction", "known_error": "As it's run here, against 33 measured levels of 4d and 5d metals on a site (21 in Si or Ge), this method was 0.18 eV off on average, or 14% of the gap (35% at worst), and mostly too high, where guessing mid-gap is 26% off. Any that it didn't find in the gap (5) count as at its edge. That passed our mark. The tests of the method as it's run here weren't blind: the calculation, and our rules for which values count, were refined after results on those cases had been seen, though nothing was fitted to them. Formation energies were checked only for 8 interstitial 3d metals in Si, and were 0.43 eV (16%) from measured ones on average, and mostly too low.", "formation_energies": "They are VASP's, all raised by 0.17 eV, which is our DFT code's difference from it on single points at a charge of +2, each with its own elements. That is because VASP's PAW files here are lighter."}, "values": {"host_band_gap_in_HSE06_eV": 3.03, "stable_charges": [2, 1, 0], "further_charges_may_be_stable": true, "transition_levels": [{"charges": "+2/+1", "rests_on": "a hydrogen-like model with r²SCAN's band mass", "above_valence_band_eV": 2.92, "below_conduction_band_eV": 0.11, "kind": "shallow donor"}, {"charges": "+1/0", "rests_on": "a hydrogen-like model with r²SCAN's band mass", "above_valence_band_eV": 3.0, "below_conduction_band_eV": 0.03, "kind": "shallow donor"}], "formation_energy_with_fermi_level_at_valence_band_top_eV": {"+2": -4.7, "+1": -1.78, "0": 1.21}, "formation_energy_with_fermi_level_in_mid_gap_eV": -1.67, "growth_for_these_energies": {"favours_the_defect": "most", "chemical_potentials_from_elements_at_0_K_eV": {"Hf": -5.26, "Zn": -0.21}, "in_equilibrium_with": ["the phases into which the crystal would decompose, in its place", "solid InO from Alexandria", "solid ZnO from the Materials Project", "solid In₂O₃ from the Materials Project", "solid HfO₂ from the Materials Project"]}}, "bader_charges": {"method": "Bader's partition of r²SCAN's density in our DFT code, on VASP's structures and spins, in units of e. They are usually much smaller than formal charges.", "by_the_cell's_charge": {"+2": {"guest": 2.62, "atom_that_it_replaces": 1.32, "nearest_neighbours": [{"element": "O", "count": 5, "mean_charge": -1.33, "in_the_perfect_crystal": -1.31}]}}}, "second_code": {"method": "Our DFT code repeated the stable states in r²SCAN as single points on VASP's structures and spins, with its own PAW files and its own energies of the elements. It then searched each for a lower electronic state, with the spin free and the atoms held. The structures, the band edges, any change in a larger supercell and any hydrogen-like estimate are taken from the first calculation, so those aren't checked.", "formation_energy_from_the_elements_in_mid_gap": {"VASP_eV": -6.9, "dft_eV": -6.73, "difference_as_percent": 2.5}, "search_by_charge": {"+2": "It found no state more than 0.05 eV lower."}}}, "HSE06": {"method": {"name": "HSE06 supercell at one k-point, with the atoms relaxed from where r²SCAN left them after a search in PBEsol, and corrected for its size, with r²SCAN's changes of energy in a larger supercell of 175 atoms", "program": "Our DFT code, after the semilocal runs in VASP 6.6.1, with our own scripts for the search, the relaxations and the size correction", "known_error": "As it's run here, against 33 measured levels of 4d and 5d metals on a site (21 in Si or Ge), this method was 0.12 eV off on average, or 10% of the gap (32% at worst), and mostly too high, where guessing mid-gap is 26% off. Any that it didn't find in the gap (6) count as at its edge. That passed our mark. The tests of the method as it's run here weren't blind: the calculation, and our rules for which values count, were refined after results on those cases had been seen, though nothing was fitted to them."}, "values": {"host_band_gap_eV": 3.06, "stable_charges": [2, 1, 0], "further_charges_may_be_stable": true, "transition_levels": [{"charges": "+2/+1", "rests_on": "a hydrogen-like model with r²SCAN's band mass", "above_valence_band_eV": 2.95, "below_conduction_band_eV": 0.11, "kind": "shallow donor"}, {"charges": "+1/0", "rests_on": "a hydrogen-like model with r²SCAN's band mass", "above_valence_band_eV": 3.03, "below_conduction_band_eV": 0.03, "kind": "shallow donor"}]}}, "DD-RSH-CAM": {"method": {"name": "DD-RSH-CAM supercell at one k-point, with the atoms relaxed from where r²SCAN left them after a search in PBEsol, and corrected for its size, with r²SCAN's changes of energy in a larger supercell of 175 atoms", "program": "Our DFT code, after the semilocal runs in VASP 6.6.1, with our own scripts for the search, the relaxations and the size correction", "known_error": "As it's run here, against 31 measured levels of 4d and 5d metals on a site (21 in Si or Ge), this method was 0.17 eV off on average, or 13% of the gap (32% at worst), and mostly too high, where guessing mid-gap is 25% off. Any that it didn't find in the gap (6) count as at its edge. That passed our mark. It gave no value for 2 more. The tests of the method as it's run here weren't blind: the calculation, and our rules for which values count, were refined after results on those cases had been seen, though nothing was fitted to them."}, "values": {"host_band_gap_eV": 4.49, "stable_charges": [2, 1, 0], "further_charges_may_be_stable": true, "transition_levels": [{"charges": "+2/+1", "rests_on": "a hydrogen-like model with r²SCAN's band mass", "above_valence_band_eV": 4.38, "below_conduction_band_eV": 0.11, "kind": "shallow donor"}, {"charges": "+1/0", "rests_on": "a hydrogen-like model with r²SCAN's band mass", "above_valence_band_eV": 4.46, "below_conduction_band_eV": 0.03, "kind": "shallow donor"}]}}}, "agreement": "The functionals r²SCAN, HSE06 and DD-RSH-CAM agree that this defect can turn positive (a donor level), and that it is stable at a charge of +2, +1 and 0. A level counts here however deep it is, and needn't dope the crystal. Further charges may be stable in each. Of the levels that can be compared, (+2/+1) differs most: r²SCAN, HSE06 and DD-RSH-CAM make it shallow by the same hydrogen-like model, and differ by 2% of the gap. These results aren't independent: the hybrids start from r²SCAN's structures and spins, or from each other's, and try no other charge, and r²SCAN takes HSE06's band edges.", "formation_energy_from_the_elements_in_mid_gap": {"about": "The guest comes from its element at 0 K, and any atom that it replaces returns to its own, so no compound limits their chemical potentials. The Fermi level is in the middle of HSE06's gap, and each method has its own lowest charge there. The elements have r²SCAN's structures and magnetic orders in each method, but for weak moments and moves worth under 0.05 eV, and any change that r²SCAN found in a larger supercell is added in each. Unless it's noted otherwise, the r²SCAN and rev-vdW-DF2 values are VASP's, shifted by our DFT code's difference from it on single points in r²SCAN. The HSE06 value comes from the same code and supercells as its levels, with no dispersion forces. The rev-vdW-DF2 value comes from single points in VASP on r²SCAN's structures and spins, at each charge within 0.5 eV of the lowest in r²SCAN. HSE06's and rev-vdW-DF2's formation energies haven't been checked against measurements. HSE06's value rests on elemental Hf, and a hybrid is poorly suited to a metal with partly filled d bands.", "r²SCAN": {"program": "VASP, shifted towards our DFT code", "charge": 2, "energy_eV": -6.73}, "HSE06": {"program": "our DFT code", "charge": 2, "energy_eV": -6.63, "by_charge_with_fermi_level_at_valence_band_top_eV": {"+2": -9.69}}, "rev-vdW-DF2": {"program": "VASP, shifted towards our DFT code", "charge": 2, "energy_eV": -6.35}, "agreement": {"on_the_sign": "they agree", "spread_eV": 0.38, "spread_as_percent_of_the_mean_size": 6}}, "explaining_quantities": {"about": "These are for the first supercell, and the charges that came out stable, except those whose energy is only an estimate. Each functional relaxes from the last one's structure, and stops once it's predicted to gain under 8 meV more (16 in r²SCAN, after its first step), so distances may be a few hundredths of an Å off its own minimum, or still the last one's. One k-point can split bonds that should be equal, by as much as 6% for a soft centre in a narrow gap, and so a splitting of that size doesn't show a real distortion. A guest's move off its site may be false too. Orbitals are Kohn–Sham ones at the supercell's one k-point, which misses the band edges, and count from that functional's own valence-band top with no correction for the cell's charge, so they aren't transition levels. The nearest atoms needn't all be bonded.", "host_band_edges_on_r²SCAN's_structure_with_the_mean_potentials_aligned": {"r²SCAN": {"valence_band_top_eV": 0.0, "conduction_band_bottom_eV": 1.76}, "HSE06": {"valence_band_top_eV": -0.96, "conduction_band_bottom_eV": 2.07}}, "host_static_permittivity_in_r²SCAN_principal_values": [9.4, 9.4, 13.0], "r²SCAN": {"moments_and_shares": "within VASP's atomic spheres", "nearest_atoms_of_the_replaced_atom_Å": {"O": [1.97, 1.99, 1.99, 1.99]}, "by_charge": {"+2": {"nearest_atoms_Å": {"O": [1.97, 1.97, 1.97, 1.97, 2.3]}, "guest_off_its_site_Å": 0.06, "largest_move_of_a_host_atom_Å": 0.17, "the_cell's_moment_μB": 0, "highest_filled_orbital": {"eV": -0.32, "percent_on_the_guest": 0}, "lowest_empty_orbital": {"eV": 2.63, "percent_on_the_guest": 1}}}}, "HSE06": {"moments_and_shares": "Hirshfeld's and Voronoi's, in our DFT code", "nearest_atoms_of_the_replaced_atom_Å": {"O": [1.98, 2.0, 2.0, 2.0]}, "by_charge": {"+2": {"nearest_atoms_Å": {"O": [1.97, 1.98, 1.98, 1.99, 2.31]}, "guest_off_its_site_Å": 0.06, "largest_move_of_a_host_atom_Å": 0.16, "the_cell's_moment_μB": 0, "highest_filled_orbital": {"eV": -0.29, "percent_on_the_guest": 0}, "lowest_empty_orbital": {"eV": 3.94, "percent_on_the_guest": 1}}}}, "DD-RSH-CAM": {"moments_and_shares": "Hirshfeld's and Voronoi's, in our DFT code", "nearest_atoms_of_the_replaced_atom_Å": {"O": [1.99, 2.0, 2.0, 2.0]}, "by_charge": {"+2": {"nearest_atoms_Å": {"O": [1.97, 1.97, 1.97, 1.99, 2.3]}, "guest_off_its_site_Å": 0.06, "largest_move_of_a_host_atom_Å": 0.16, "the_cell's_moment_μB": 0, "highest_filled_orbital": {"eV": -0.2, "percent_on_the_guest": 0}, "lowest_empty_orbital": {"eV": 5.4, "percent_on_the_guest": 1}}}}}, "structure": {"host": {"relaxed_in": "r²SCAN", "relaxed_by": "our DFT code", "cell": {"a": 3.311, "c": 25.765}, "sites": [["Zn", "3a", 0, 0, 0], ["In", "3a", 0, 0, 0.2157], ["Ga", "3a", 0, 0, 0.4317], ["O", "3a", 0, 0, 0.0977], ["O", "3a", 0, 0, 0.3553], ["O", "3a", 0, 0, 0.5074], ["O", "3a", 0, 0, 0.9235]], "starting_structure": "a calculated one from the Materials Project"}, "defect_in_r²SCAN": {"supercell_vectors_Å": [[-4.966, -8.601, 0.0], [4.966, -8.601, 0.0], [-1.655, -4.779, 8.588]], "the_16_nearest_atoms_from_the_guest_by_charge_Å": {"+2": [["O", 1.65, -0.95, 0.47], ["O", -1.66, -0.94, 0.46], ["O", -0.01, 1.91, 0.47], ["O", -0.01, 0.01, -1.97], ["O", 0.0, 0.0, 2.3], ["Ga", -0.02, 1.95, 2.54], ["Ga", -1.69, -0.96, 2.55], ["Ga", 1.68, -0.97, 2.57], ["Zn", 1.67, -2.93, -0.08], ["Zn", 3.38, 0.03, -0.08], ["Zn", -1.68, -2.93, -0.05], ["Zn", 1.7, 2.92, -0.05], ["Zn", -3.39, 0.03, -0.08], ["Zn", -1.73, 2.93, -0.08], ["In", -0.01, 1.95, -3.14], ["In", -1.69, -0.96, -3.14]]}}}, "notes": {"on all the methods": ["Charges from +2 to 0 were calculated, in a supercell of 63 atoms whose images lie 9.9 Å apart. There, at one mean-value k-point, away from Γ, VASP relaxed 15 defect structures with PBEsol, and then, with r²SCAN, the best at each charge that the defect held. A relaxation stops, often at its first step in the second functional, once it is predicted to gain under 4 meV more in the first or 8 meV in the second (16 after its first step), and that gain is counted. One that runs out of steps may have up to 50 meV left. The size correction (after Kumagai and Oba) uses a static permittivity of 9.4 to 13.0 by axis. Of the structures in PBEsol, 4 began from random distortions, at a charge of +2. Where PBEsol left other forms near the best there, the lowest few were relaxed in r²SCAN too. That stage found no clearly lower state that is counted.", "Only the nearest neighbours are listed, so longer bonds may be left out.", "Every value leaves out spin–orbit coupling, which in r²SCAN narrows the host's gap by 0.02 eV (1%). It is strong in the 5d shell of Hf, so any level or spin that involves that shell is less sure.", "The host was relaxed with its symmetry kept. On a coarser k-mesh that both codes took, VASP's gap with the supercell's PAW files differs from our DFT code's in HSE06 by −0.051 eV (−1.7%), and in DD-RSH-CAM by −0.065 eV (−1.5%). The conduction-band bottom is set by our DFT code's gap, so depths below it from VASP's cells would change by as much against VASP's own.", "DD-RSH-CAM's share of exact exchange comes from the electronic permittivity in r²SCAN, and wasn't made self-consistent. Fitted to the screening in the random-phase approximation on r²SCAN's bands, its inverse range is 1.45 Å⁻¹.", "The search can still miss a lower structure. In 91 settled defects of a random sample, twelve further random starting structures at each charge that they held lowered the least energy at some Fermi level by over 0.1 eV in 11, in r²SCAN's first supercell. The median of those falls was 0.4 eV (17% of the gap), and the largest 1.9 eV. Counting unstable charges too, 27 of 424 states fell by over 0.1 eV. This record's values include no such further random structures.", "To scale any error here, 0.1 eV is 3.3% of this crystal's gap in HSE06. The tests and other runs of ours that the methods' notes cite mostly used earlier builds of the programs."], "on r²SCAN": ["Aligned by the mean electrostatic potential, HSE06's valence-band top lies 0.96 eV below r²SCAN's, and its conduction-band bottom 0.32 eV above r²SCAN's, whose gap is 1.76 eV with the supercell's settings. Unless it is said below, a deep level stays put while those edges move, so its depth changes by that edge's shift.", "With r²SCAN, VASP also relaxed the states that are stable or nearly so in a larger supercell, of 175 atoms whose images lie 12.8 Å apart, and corrected them likewise. That changed their energies by −0.04 eV at +2. The results include those changes, while the structures are the first cell's. Any other charge takes the change of the nearest one that was repeated. Counting from the valence-band top, the first cell alone gave (+2/+1) shallow, about 0.11 eV from the conduction-band bottom by a hydrogen-like model; (+1/0) shallow, about 0.029 eV from the conduction-band bottom by a hydrogen-like model.", "The level (+2/+1) is shallow: no deeper state of its electron was found by a search that began in PBEsol, and a hydrogen-like model with a calculated band mass of 0.23 free-electron masses binds it by roughly 0.11 eV. The level (+1/0) is shallow: no deeper state of its electron was found by a search that began in PBEsol, and a hydrogen-like model with a calculated band mass of 0.23 free-electron masses binds it by roughly 0.029 eV.", "At a charge of +2, it has 5 O at 1.97 to 2.30 Å, where Zn had 4 O at 1.99 Å.", "These energies put the crystal 22 meV per atom above its competing phases of other formulas, which is within the functional's error, so it is taken as level with them, which narrows the chemical potentials' range or fixes them.", "Where Hf has a partly filled d or f shell, its levels are less sure, since r²SCAN misplaces such a shell. No run was made at a negative charge, since the search stops where PBEsol shows no level of the defect's own for more electrons, so such a state isn't ruled out.", "O₂ is taken as no richer than at 1000 K and 1 bar, and all else is at 0 K. With the Fermi level less than 2.35 eV above the valence-band top its energy is below zero, so it would form until it had pushed the Fermi level back.", "HSE06 often makes so wide a gap too narrow, by a few tenths of an eV or, in the widest, by over 2 eV, so levels may lie further from one edge or both than is given, and one just inside the true gap may be missed. The edges' error also passes into the formation energies of charged states, and of those with a shallow or localised carrier.", "The chemical potentials rest on energies at 0 K in r²SCAN, by our DFT code, of the elements, the host and any competing phases, each relaxed within its symmetry and searched for lower magnetic states in small cells. Those phases were picked from lists of known and predicted crystals by earlier calculations and learned potentials' estimates, so one may have been missed. Unmeasured cells that seem to be only the host with a little of the guest weren't counted.", "The potentials depend on a compound of which our lists have no measured structure. If it isn't really so stable, the defect would usually cost less."], "on HSE06": ["Our DFT code then relaxed the perfect cell and two of the defect's structures in HSE06, on the same lattice. The perfect cell's atoms moved by up to 0.01 Å, which gained 0.02 eV, and the defect's structures were given the same moves beforehand. The valence-band top and the gap of 3.06 eV are HSE06's by our DFT code for the crystal's own cell, whose atoms were relaxed likewise, but on a k-mesh and with its symmetry kept. That widened the gap by 0.03 eV.", "At each structure's end our DFT code searched for a lower electronic state, with the net spin free. The atoms were held in that search, so it can miss a state that is lower only once they have moved. For the states that count it found none more than 0.03 eV lower.", "With r²SCAN, VASP also relaxed the states that are stable or nearly so in a larger supercell, of 175 atoms whose images lie 12.8 Å apart, and corrected them likewise. That changed their energies by −0.04 eV at +2. HSE06 wasn't run in that cell, and its energies at those charges are given the same changes. Any other charge takes the change of the nearest one that was repeated.", "As the Fermi level rises through the gap, the defect's charge goes from +2 to +1, then 0. (+2/+1) is shallow: no deeper state of its electron was found, and a hydrogen-like model with a calculated band mass of 0.23 free-electron masses binds it by roughly 0.11 eV. (+1/0) is shallow: no deeper state of its electron was found, and a hydrogen-like model with a calculated band mass of 0.23 free-electron masses binds it by roughly 0.029 eV. No negative state was found to be stable in the gap.", "Counting from the valence-band top, the study from r²SCAN's energies, in HSE06's gap of 3.03 eV on r²SCAN's structure, has (+2/+1) shallow, about 0.11 eV from the conduction-band bottom by a hydrogen-like model; (+1/0) shallow, about 0.029 eV from the conduction-band bottom by a hydrogen-like model.", "At a charge of +2, it has 5 O at 1.97 to 2.31 Å, where Zn had 4 O at 1.99 Å.", "In HSE06 some of the charge is in a band at a charge of +1, so that state is left out.", "The defect's own relaxation in HSE06 gained 0.02 eV at +2.", "Where Hf has a partly filled d or f shell, its levels are less sure, since its starting structures and spins come from semilocal functionals, and a hybrid too can misplace such a shell. No run was made at a negative charge, since the search stops where PBEsol shows no level of the defect's own for more electrons, so such a state isn't ruled out.", "These further numbers aren't settled. A state at a charge of +1 isn't counted, since some of the charge is in a band. If it is counted, then by HSE06's own states, at +2 and +1, (+2/+1) lies 0.30 eV inside the conduction band. The energy of so spread an electron depends on the cell. At its one k-point, the perfect crystal's lowest empty level lies 0.99 eV above the conduction-band bottom, and the electron gains up to 0.18 eV by exchange with itself.", "A shallow level's depth isn't the hybrid's own, since the model takes the mass and permittivity that the study in r²SCAN used. HSE06 often makes so wide a gap too narrow, by a few tenths of an eV or, in the widest, by over 2 eV, so levels may lie further from one edge or both than is given, and one just inside the true gap may be missed."], "on DD-RSH-CAM": ["Our DFT code then relaxed the perfect cell and two of the defect's structures in DD-RSH-CAM, on the same lattice. The perfect cell's atoms moved by up to 0.02 Å, which gained 0.06 eV, and the defect's structures were given the same moves beforehand. The valence-band top and the gap of 4.49 eV are DD-RSH-CAM's by our DFT code for the crystal's own cell, whose atoms were relaxed likewise, but on a k-mesh and with its symmetry kept. That widened the gap by 0.06 eV. DD-RSH-CAM's share of exact exchange falls from 100% at short range to 24% at long range, which is the inverse of the crystal's electronic permittivity, and is half way between at 0.3 Å.", "At each structure's end our DFT code searched for a lower electronic state, with the net spin free. The atoms were held in that search, so it can miss a state that is lower only once they have moved. For the states that count it found none more than 0.03 eV lower.", "With r²SCAN, VASP also relaxed the states that are stable or nearly so in a larger supercell, of 175 atoms whose images lie 12.8 Å apart, and corrected them likewise. That changed their energies by −0.04 eV at +2. DD-RSH-CAM wasn't run in that cell, and its energies at those charges are given the same changes. Any other charge takes the change of the nearest one that was repeated.", "As the Fermi level rises through the gap, the defect's charge goes from +2 to +1, then 0. (+2/+1) is shallow: no deeper state of its electron was found, and a hydrogen-like model with a calculated band mass of 0.23 free-electron masses binds it by roughly 0.11 eV. (+1/0) is shallow: no deeper state of its electron was found, and a hydrogen-like model with a calculated band mass of 0.23 free-electron masses binds it by roughly 0.029 eV. No negative state was found to be stable in the gap.", "Counting from the valence-band top, the study from r²SCAN's energies, in HSE06's gap of 3.0 eV, has (+2/+1) shallow, about 0.11 eV from the conduction-band bottom by a hydrogen-like model; (+1/0) shallow, about 0.029 eV from the conduction-band bottom by a hydrogen-like model.", "At a charge of +2, it has 5 O at 1.97 to 2.30 Å, where Zn had 4 O at 2.00 Å.", "In DD-RSH-CAM some of the charge is in a band at a charge of +1, so that state is left out.", "The defect's own relaxation in DD-RSH-CAM gained 0.02 eV at +2.", "Where Hf has a partly filled d or f shell, its levels are less sure, since its starting structures and spins come from semilocal functionals, and a hybrid too can misplace such a shell. No run was made at a negative charge, since the search stops where PBEsol shows no level of the defect's own for more electrons, so such a state isn't ruled out.", "These further numbers aren't settled. A state at a charge of +1 isn't counted, since some of the charge is in a band. If it is counted, then by DD-RSH-CAM's own states, at +2 and +1, (+2/+1) lies 0.00 eV below the conduction-band bottom. The energy of so spread an electron depends on the cell. At its one k-point, the perfect crystal's lowest empty level lies 1.03 eV above the conduction-band bottom, and the electron gains up to 0.48 eV by exchange with itself.", "A shallow level's depth isn't the hybrid's own, since the model takes the mass and permittivity that the study in r²SCAN used. In our tests on oxides of Zn, Cd or main-group metals, DD-RSH-CAM's gap was usually wider than the measured one, in nine of them by 0.7 eV on average. So this gap may be too wide, and levels may lie nearer one edge or both than is given."]}, "run_times": ["HSE06 single point, with a search for lower states, in our DFT code (63 atoms): 171 s on 8 vCPUs (AMD EPYC).", "HSE06 relaxation, with a search for lower states, in our DFT code (63 atoms): 124 s on 8 vCPUs (AMD EPYC).", "HSE06 band edges of the host in our DFT code (7 atoms): 11 s on 16 vCPUs (AMD EPYC).", "HSE06 relaxation of the host's own cell in our DFT code (7 atoms): 36 s on 8 vCPUs (AMD EPYC).", "HSE06 band edges of the host in our DFT code (7 atoms): 19 s on 8 vCPUs (AMD EPYC).", "HSE06 relaxation, with a search for lower states, in our DFT code, 2 runs (63 atoms): 15 to 20 s each on one H200.", "DD-RSH-CAM single point, with a search for lower states, in our DFT code (63 atoms): 296 s on 8 vCPUs (AMD EPYC).", "DD-RSH-CAM relaxation, with a search for lower states, in our DFT code (63 atoms): 214 s on 8 vCPUs (AMD EPYC).", "DD-RSH-CAM band edges of the host in our DFT code (7 atoms): 19 s on 16 vCPUs (AMD EPYC).", "DD-RSH-CAM relaxation of the host's own cell in our DFT code (7 atoms): 60 s on 8 vCPUs (AMD EPYC).", "DD-RSH-CAM band edges of the host in our DFT code (7 atoms): 63 s on 8 vCPUs (Intel Xeon).", "DD-RSH-CAM relaxation, with a search for lower states, in our DFT code (63 atoms): 45 s on one H100.", "DD-RSH-CAM relaxation, with a search for lower states, in our DFT code (63 atoms): 35 s on one H200.", "HSE06 single point of a reference in our DFT code, 2 runs (2 atoms): 28 to 61 s each on 8 vCPUs (AMD EPYC).", "r²SCAN single point, with a search for lower states, in our DFT code, 2 runs (63 atoms): 30 to 40 s each on 8 vCPUs (AMD EPYC).", "r²SCAN single point of a reference in our DFT code, 2 runs (2 atoms): 6 to 7 s each on 8 vCPUs (AMD EPYC)."]}